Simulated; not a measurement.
{"formula": "BaAs2S4", "space_group": "Cc", "property": "band gap", "method": {"name": "HSE06, without phonons or spin–orbit coupling, but for the values that name the coupling", "program": "dft", "known_error": "In our tests on 150 semiconductors to which it gave 1 to 4 eV, HSE06 missed the measured gap by 0.3 eV on average, and was up to about 1 eV too narrow in ionic ones."}, "notes": ["Coordinates of k are in the reciprocal axes of the conventional cell."], "values": {"band_gap_eV": 2.81, "gap_type": "indirect", "valence_top_at": "Γ", "conduction_bottom_at": "zone-boundary point k = (1, 0, 0)", "least_direct_gap_eV": 2.89, "least_direct_gap_at": "Γ", "band_gap_with_spin_orbit_eV": 2.8}, "structure": {"cell": {"a": 9.706, "b": 8.267, "c": 10.197, "beta": 112.92}, "sites": [["Ba", "4a", 0, 0.1268, 0], ["As", "4a", 0.0673, 0.4529, 0.7644], ["As", "4a", 0.3355, 0.1572, 0.8819], ["S", "4a", 0.0908, 0.1808, 0.7211], ["S", "4a", 0.2044, 0.4471, 0.9933], ["S", "4a", 0.3328, 0.0936, 0.2663], ["S", "4a", 0.4635, 0.3152, 0.8005]], "relaxed_in": "r²SCAN+rVV10", "starting_structure": "a calculated one from the Alexandria database"}, "ground_state": {"method": "r²SCAN+rVV10", "program": "dft", "energy_above_hull_meV_per_atom": 58, "band_gap_eV": 2.19, "magnetic_order": "none"}, "notes_on_the_results": {"notes": ["The gap with spin–orbit coupling is HSE06's, less the 0.01 eV that the coupling takes from the gap in r²SCAN on this structure.", "The remaining notes are on the crystal's structure and ground state.", "The crystal lies 58 meV per atom above another structure of this formula, one built by analogy with a form of BaSb₂S₄, in space group P2_1/c."]}, "run_times": {"this_property": ["HSE06 single point with band energies (14 atoms, 30 k-points, bands at 6 k-points): 36 s on 16 vCPUs (AMD EPYC).", "r²SCAN single point (14 atoms, 30 k-points): 11 s on 4 vCPUs (AMD EPYC).", "r²SCAN single point (14 atoms, 120 k-points): 12 s on 16 vCPUs (AMD EPYC).", "r²SCAN single point with band energies, 2 runs (14 atoms, 30 k-points): 11 s (bands at 34 k-points) and 18 s (bands at 72 k-points) on 16 vCPUs (AMD EPYC).", "r²SCAN+SOC single point with band energies (14 atoms, 30 k-points, with a search for the band edges over many further k-points): 67 s on 16 vCPUs (AMD EPYC).", "Together these used 39 vCPU-minutes.", "Of these, the runs added for a study of the band edges with spin–orbit coupling (methods run: r²SCAN, r²SCAN+SOC) used 30 vCPU-minutes.", "A calculation may also rest on runs that weren't added for it."]}}